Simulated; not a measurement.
{"material": "amorphous Si₀.₇Lu₀.₃O₁.₈₅ on 4H-SiC", "family": "amorphous insulators on GaN and silicon carbide", "design": {"channel": "4H-SiC", "host": "Si", "guest": "Lu", "share": 0.3, "nitrogen": 0}, "what": "one periodic stack of amorphous Si₀.₇Lu₀.₃O₁.₈₅ and 4H-SiC(0001), with two interfaces", "formula": "Lu10C120H24O75Si144", "method": "Quenched from the melt with the learned potential PET-MAD, and partly relaxed in r²SCAN with the channel's inner planes held. The barriers use this stack's line-up, HSE06 edges for the channel, and dielectric-dependent PBE0 edges for the vibrating glass. The channel is two mirrored halves, whose backs are capped with hydrogen and face each other across a gap.", "check_against_measurements": {"summary": "Barriers for holes were compared with 18 photoemission values from three groups, mostly of simple oxides on GaN. A change of insulator within one group's values was 0.63 eV off, against 1.03 eV for predicting no change, but among the metal oxides alone it was hardly better than predicting no change. Barriers for electrons failed the same check (1.6 eV off, no better than no change), and oxynitrides, the interface's own dipole and the other properties are unchecked.", "properties": {"barrier for holes": {"bar": "missed, with an error in a change of 0.63 eV, where 0.5 was allowed and predicting no change gives 1.03", "least_change_taken_as_resolved": "0.65 eV"}}, "failed": {"barrier for electrons": "an error in a change of 1.63 eV, against a bar of 0.50 and 1.60 for predicting no change"}}, "known_limit": "Against 12 measured cases on GaN and SiC, ten of this method's conduction edges were within about 0.8 eV, as often high as low. MgO's was about 3 eV too low, and that of an oxide of Al and Ti 1.5 eV too high. So a change in the barrier for electrons between insulators was no better than predicting none.", "caveats": ["By our own rule, a cell is partly crystallised if its cations' strongest Bragg peak is over half a perfect crystal's. Glassy ones have 0.15 to 0.4 of it, and some lie between.", "The hybrid's gaps of these glasses can miss those of real films by about 2 eV either way. Silica's is 9.9 eV against a measured 8.9 (Afanas'ev and Stesmans, 2000), and MgO's barriers on GaN are 2.3 eV for holes and 0.1 for electrons, against a measured 1.2 and 2.8 (Supardan and colleagues, 2019)."], "against_photoemission": "This very pair wasn't compared. In the check's SiO₂ on 4H-SiC, the insulator's conduction edge over the channel's valence edge is 0.13 eV above one group's measured value, and the barrier for holes is 0.88 eV above one group's measured value. This design may miss by another amount.", "quench_ps": 13.8, "partly_crystallised": false, "strongest_bragg_peak_of_the_cations": 0.288, "barriers_ev": {"electrons": 1.613, "holes": 3.185}, "r2scan_gap_at_one_k_point_ev": 2.882, "largest_force_left_ev_angstrom": 0.134, "structure_from_learned_potential": {"lattice_angstrom": [[9.228, 5.328, 0.0], [-9.228, 5.328, 0.0], [0.0, 0.0, 44.134]], "sites_fractional": [["Si", 0.0052, 0.5081, 0.6183], ["Si", 0.1692, 0.836, 0.6191], ["Si", 0.0106, 0.0115, 0.6226], ["Si", 0.1678, 0.3402, 0.6188], ["Si", 0.3366, 0.6707, 0.6182], ["Si", 0.3326, 0.1722, 0.619], ["Si", 0.5029, 0.5024, 0.6211], ["Si", 0.6671, 0.8395, 0.6224], ["Si", 0.4938, 0.0041, 0.6223], ["Si", 0.6669, 0.337, 0.621], ["Si", 0.8346, 0.6771, 0.6224], ["Si", 0.8339, 0.1806, 0.6244], ["C", 0.1701, 0.6718, 0.6044], ["C", 0.3331, 0.0049, 0.6057], ["C", 0.1678, 0.174, 0.6059], ["C", 0.3372, 0.5032, 0.6056], ["C", 0.5014, 0.8409, 0.6074], ["C", 0.5023, 0.3368, 0.6064], ["C", 0.6663, 0.6716, 0.607], ["C", 0.8387, 0.0104, 0.6101], ["C", 0.665, 0.1683, 0.6081], ["C", 0.8347, 0.5065, 0.6079], ["C", 0.0034, 0.8412, 0.6073], ["C", 0.9986, 0.3369, 0.6061], ["Si", 0.167, 0.6675, 0.5627], ["Si", 0.3336, 0.0007, 0.5634], ["Si", 0.1661, 0.1673, 0.5634], ["Si", 0.3344, 0.5004, 0.5633], ["Si", 0.5005, 0.8351, 0.5642], ["Si", 0.5007, 0.3341, 0.5637], ["Si", 0.6664, 0.6675, 0.5644], ["Si", 0.8347, 0.0025, 0.5653], ["Si", 0.6664, 0.1663, 0.5646], ["Si", 0.8332, 0.5013, 0.5643], ["Si", 0.0001, 0.8349, 0.5642], ["Si", 0.9988, 0.3328, 0.5636], ["C", 0.1667, 0.5, 0.5497], ["C", 0.3333, 0.8333, 0.5497], ["C", 0.1667, 1.0, 0.5497], ["C", 0.3333, 0.3333, 0.5497], ["C", 0.5, 0.6667, 0.5497], ["C", 0.5, 0.1667, 0.5497], ["C", 0.6667, 0.5, 0.5497], ["C", 0.8333, 0.8333, 0.5497], ["C", 0.6667, 1.0, 0.5497], ["C", 0.8333, 0.3333, 0.5497], ["C", 0.0, 0.6667, 0.5497], ["C", 0.0, 0.1667, 0.5497], ["Si", 0.1667, 0.5, 0.5068], ["Si", 0.3333, 0.8333, 0.5068], ["Si", 0.1667, 1.0, 0.5068], ["Si", 0.3333, 0.3333, 0.5068], ["Si", 0.5, 0.6667, 0.5068], ["Si", 0.5, 0.1667, 0.5068], ["Si", 0.6667, 0.5, 0.5068], ["Si", 0.8333, 0.8333, 0.5068], ["Si", 0.6667, 1.0, 0.5068], ["Si", 0.8333, 0.3333, 0.5068], ["Si", 0.0, 0.6667, 0.5068], ["Si", 0.0, 0.1667, 0.5068], ["C", 0.1667, 0.6667, 0.4925], ["C", 0.3333, 0.0, 0.4925], ["C", 0.1667, 0.1667, 0.4925], ["C", 0.3333, 0.5, 0.4925], ["C", 0.5, 0.8333, 0.4925], ["C", 0.5, 0.3333, 0.4925], ["C", 0.6667, 0.6667, 0.4925], ["C", 0.8333, 0.0, 0.4925], ["C", 0.6667, 0.1667, 0.4925], ["C", 0.8333, 0.5, 0.4925], ["C", 0.0, 0.8333, 0.4925], ["C", 0.0, 0.3333, 0.4925], ["Si", 0.1667, 0.6667, 0.4498], ["Si", 0.3333, 0.0, 0.4498], ["Si", 0.1667, 0.1667, 0.4498], ["Si", 0.3333, 0.5, 0.4498], ["Si", 0.5, 0.8333, 0.4498], ["Si", 0.5, 0.3333, 0.4498], ["Si", 0.6667, 0.6667, 0.4498], ["Si", 0.8333, 0.0, 0.4498], ["Si", 0.6667, 0.1667, 0.4498], ["Si", 0.8333, 0.5, 0.4498], ["Si", 0.0, 0.8333, 0.4498], ["Si", 0.0, 0.3333, 0.4498], ["C", 1.0, 0.5, 0.4356], ["C", 0.1667, 0.8333, 0.4356], ["C", 0.0, 0.0, 0.4356], ["C", 0.1667, 0.3333, 0.4356], ["C", 0.3333, 0.6667, 0.4356], ["C", 0.3333, 0.1667, 0.4356], ["C", 0.5, 0.5, 0.4356], ["C", 0.6667, 0.8333, 0.4356], ["C", 0.5, 1.0, 0.4356], ["C", 0.6667, 0.3333, 0.4356], ["C", 0.8333, 0.6667, 0.4356], ["C", 0.8333, 0.1667, 0.4356], ["Si", 1.0, 0.5, 0.3927], ["Si", 0.1667, 0.8333, 0.3927], ["Si", 0.0, 0.0, 0.3927], ["Si", 0.1667, 0.3333, 0.3927], ["Si", 0.3333, 0.6667, 0.3927], ["Si", 0.3333, 0.1667, 0.3927], ["Si", 0.5, 0.5, 0.3927], ["Si", 0.6667, 0.8333, 0.3927], ["Si", 0.5, 1.0, 0.3927], ["Si", 0.6667, 0.3333, 0.3927], ["Si", 0.8333, 0.6667, 0.3927], ["Si", 0.8333, 0.1667, 0.3927], ["C", 0.1667, 0.6667, 0.3784], ["C", 0.3333, 0.0, 0.3784], ["C", 0.1667, 0.1667, 0.3784], ["C", 0.3333, 0.5, 0.3784], ["C", 0.5, 0.8333, 0.3784], ["C", 0.5, 0.3333, 0.3784], ["C", 0.6667, 0.6667, 0.3784], ["C", 0.8333, 0.0, 0.3784], ["C", 0.6667, 0.1667, 0.3784], ["C", 0.8333, 0.5, 0.3784], ["C", 0.0, 0.8333, 0.3784], ["C", 0.0, 0.3333, 0.3784], ["H", 0.1667, 0.6667, 0.3542], ["H", 0.3333, 0.0, 0.3542], ["H", 0.1667, 0.1667, 0.3542], ["H", 0.3333, 0.5, 0.3542], ["H", 0.5, 0.8333, 0.3542], ["H", 0.5, 0.3333, 0.3542], ["H", 0.6667, 0.6667, 0.3542], ["H", 0.8333, 0.0, 0.3542], ["H", 0.6667, 0.1667, 0.3542], ["H", 0.8333, 0.5, 0.3542], ["H", 0.0, 0.8333, 0.3542], ["H", 0.0, 0.3333, 0.3542], ["Si", 0.0009, 0.5, 0.0012], ["Si", 0.1667, 0.8349, 0.0011], ["Si", 0.995, 0.9994, 0.9983], ["Si", 0.1673, 0.3295, 0.9986], ["Si", 0.3367, 0.6679, 0.9997], ["Si", 0.3317, 0.1654, 0.0004], ["Si", 0.5026, 0.5059, 0.9997], ["Si", 0.6683, 0.8368, 0.0004], ["Si", 0.4973, 0.0017, 0.9997], ["Si", 0.6712, 0.3385, 0.9992], ["Si", 0.8354, 0.6681, 0.0012], ["Si", 0.8313, 0.1679, 0.0], ["C", 0.1692, 0.6678, 0.0135], ["C", 0.333, 0.0008, 0.0155], ["C", 0.1653, 0.1648, 0.0138], ["C", 0.3325, 0.499, 0.0137], ["C", 0.5006, 0.8361, 0.014], ["C", 0.501, 0.336, 0.0122], ["C", 0.669, 0.6698, 0.0146], ["C", 0.8318, 0.0015, 0.0146], ["C", 0.664, 0.1688, 0.0135], ["C", 0.8347, 0.501, 0.0156], ["C", 0.0003, 0.8351, 0.0141], ["C", 0.0023, 0.3335, 0.0136], ["Si", 0.1674, 0.6669, 0.0569], ["Si", 0.3333, 0.0002, 0.0576], ["Si", 0.1661, 0.1662, 0.0567], ["Si", 0.3328, 0.4995, 0.0567], ["Si", 0.5002, 0.8342, 0.057], ["Si", 0.5003, 0.334, 0.0564], ["Si", 0.6672, 0.6674, 0.0572], ["Si", 0.833, 0.0, 0.057], ["Si", 0.6659, 0.167, 0.0567], ["Si", 0.8333, 0.4998, 0.0576], ["Si", 0.0, 0.8341, 0.057], ["Si", 0.0007, 0.3332, 0.0567], ["C", 0.1667, 0.5, 0.0712], ["C", 0.3333, 0.8333, 0.0712], ["C", 0.1667, 1.0, 0.0712], ["C", 0.3333, 0.3333, 0.0712], ["C", 0.5, 0.6667, 0.0712], ["C", 0.5, 0.1667, 0.0712], ["C", 0.6667, 0.5, 0.0712], ["C", 0.8333, 0.8333, 0.0712], ["C", 0.6667, 1.0, 0.0712], ["C", 0.8333, 0.3333, 0.0712], ["C", 0.0, 0.6667, 0.0712], ["C", 0.0, 0.1667, 0.0712], ["Si", 0.1667, 0.5, 0.1141], ["Si", 0.3333, 0.8333, 0.1141], ["Si", 0.1667, 1.0, 0.1141], ["Si", 0.3333, 0.3333, 0.1141], ["Si", 0.5, 0.6667, 0.1141], ["Si", 0.5, 0.1667, 0.1141], ["Si", 0.6667, 0.5, 0.1141], ["Si", 0.8333, 0.8333, 0.1141], ["Si", 0.6667, 1.0, 0.1141], ["Si", 0.8333, 0.3333, 0.1141], ["Si", 0.0, 0.6667, 0.1141], ["Si", 0.0, 0.1667, 0.1141], ["C", 0.1667, 0.6667, 0.1284], ["C", 0.3333, 0.0, 0.1284], ["C", 0.1667, 0.1667, 0.1284], ["C", 0.3333, 0.5, 0.1284], ["C", 0.5, 0.8333, 0.1284], ["C", 0.5, 0.3333, 0.1284], ["C", 0.6667, 0.6667, 0.1284], ["C", 0.8333, 0.0, 0.1284], ["C", 0.6667, 0.1667, 0.1284], ["C", 0.8333, 0.5, 0.1284], ["C", 0.0, 0.8333, 0.1284], ["C", 0.0, 0.3333, 0.1284], ["Si", 0.1667, 0.6667, 0.1712], ["Si", 0.3333, 0.0, 0.1712], ["Si", 0.1667, 0.1667, 0.1712], ["Si", 0.3333, 0.5, 0.1712], ["Si", 0.5, 0.8333, 0.1712], ["Si", 0.5, 0.3333, 0.1712], ["Si", 0.6667, 0.6667, 0.1712], ["Si", 0.8333, 0.0, 0.1712], ["Si", 0.6667, 0.1667, 0.1712], ["Si", 0.8333, 0.5, 0.1712], ["Si", 0.0, 0.8333, 0.1712], ["Si", 0.0, 0.3333, 0.1712], ["C", 1.0, 0.5, 0.1853], ["C", 0.1667, 0.8333, 0.1853], ["C", 0.0, 0.0, 0.1853], ["C", 0.1667, 0.3333, 0.1853], ["C", 0.3333, 0.6667, 0.1853], ["C", 0.3333, 0.1667, 0.1853], ["C", 0.5, 0.5, 0.1853], ["C", 0.6667, 0.8333, 0.1853], ["C", 0.5, 1.0, 0.1853], ["C", 0.6667, 0.3333, 0.1853], ["C", 0.8333, 0.6667, 0.1853], ["C", 0.8333, 0.1667, 0.1853], ["Si", 1.0, 0.5, 0.2282], ["Si", 0.1667, 0.8333, 0.2282], ["Si", 0.0, 0.0, 0.2282], ["Si", 0.1667, 0.3333, 0.2282], ["Si", 0.3333, 0.6667, 0.2282], ["Si", 0.3333, 0.1667, 0.2282], ["Si", 0.5, 0.5, 0.2282], ["Si", 0.6667, 0.8333, 0.2282], ["Si", 0.5, 1.0, 0.2282], ["Si", 0.6667, 0.3333, 0.2282], ["Si", 0.8333, 0.6667, 0.2282], ["Si", 0.8333, 0.1667, 0.2282], ["C", 0.1667, 0.6667, 0.2425], ["C", 0.3333, 0.0, 0.2425], ["C", 0.1667, 0.1667, 0.2425], ["C", 0.3333, 0.5, 0.2425], ["C", 0.5, 0.8333, 0.2425], ["C", 0.5, 0.3333, 0.2425], ["C", 0.6667, 0.6667, 0.2425], ["C", 0.8333, 0.0, 0.2425], ["C", 0.6667, 0.1667, 0.2425], ["C", 0.8333, 0.5, 0.2425], ["C", 0.0, 0.8333, 0.2425], ["C", 0.0, 0.3333, 0.2425], ["H", 0.1667, 0.6667, 0.2667], ["H", 0.3333, 0.0, 0.2667], ["H", 0.1667, 0.1667, 0.2667], ["H", 0.3333, 0.5, 0.2667], ["H", 0.5, 0.8333, 0.2667], ["H", 0.5, 0.3333, 0.2667], ["H", 0.6667, 0.6667, 0.2667], ["H", 0.8333, 0.0, 0.2667], ["H", 0.6667, 0.1667, 0.2667], ["H", 0.8333, 0.5, 0.2667], ["H", 0.0, 0.8333, 0.2667], ["H", 0.0, 0.3333, 0.2667], ["O", 0.4634, 0.0032, 0.6598], ["Si", 0.1529, 0.0049, 0.8978], ["O", 0.6665, 0.8457, 0.6586], ["Si", 0.478, 0.4378, 0.6933], ["O", 0.4365, 0.1167, 0.7381], ["Si", 0.1758, 0.5097, 0.668], ["O", 0.0276, 0.2942, 0.9119], ["O", 0.184, 0.5334, 0.7038], ["O", 0.8413, 0.6529, 0.964], ["O", 0.2267, 0.3826, 0.7562], ["O", 0.2378, 0.0057, 0.6983], ["O", 0.3137, 0.307, 0.6992], ["Si", 0.3981, 0.022, 0.7688], ["O", 0.3266, 0.4316, 0.9138], ["O", 0.3171, 0.1708, 0.6553], ["O", 0.9645, 0.3962, 0.836], ["Si", 0.9297, 0.6868, 0.8923], ["Si", 0.3132, 0.9225, 0.6798], ["O", 0.8091, 0.2161, 0.7954], ["O", 0.2079, 0.6332, 0.7554], ["O", 0.1831, 0.852, 0.9639], ["O", 0.0371, 0.1986, 0.8196], ["O", 0.9738, 0.9954, 0.9625], ["O", 0.6228, 0.3274, 0.7676], ["O", 0.7723, 0.642, 0.8789], ["O", 0.3405, 0.8279, 0.7058], ["O", 0.8903, 0.5469, 0.915], ["O", 0.4559, 0.6722, 0.756], ["Lu", 0.4506, 0.8088, 0.8098], ["O", 0.2746, 0.8413, 0.8242], ["O", 0.5022, 0.4849, 0.658], ["O", 0.6557, 0.3607, 0.8236], ["O", 0.3016, 0.5717, 0.8025], ["O", 0.2296, 0.9026, 0.7682], ["Lu", 0.0626, 0.4743, 0.8807], ["O", 0.6661, 0.3289, 0.6581], ["O", 0.2357, 0.4426, 0.8648], ["O", 0.5123, 0.537, 0.9631], ["O", 0.8216, 0.1692, 0.9641], ["O", 0.4108, 0.1219, 0.7988], ["Lu", 0.8278, 0.8565, 0.6857], ["Si", 0.2102, 0.6805, 0.7207], ["O", 0.8376, 0.7007, 0.6582], ["O", 0.5091, 0.9633, 0.7735], ["O", 0.707, 0.8845, 0.7943], ["O", 0.0351, 0.5128, 0.6548], ["Si", 0.9044, 0.5988, 0.7228], ["O", 0.8904, 0.5415, 0.7567], ["Si", 0.5843, 0.2672, 0.7325], ["Si", 0.9029, 0.2239, 0.8257], ["Si", 0.1746, 0.301, 0.9249], ["O", 0.4694, 0.9993, 0.9622], ["O", 0.7003, 0.3691, 0.9619], ["Si", 0.3782, 0.5661, 0.8884], ["O", 0.329, 0.1436, 0.9631], ["O", 0.0022, 0.854, 0.9052], ["O", 0.9495, 0.847, 0.7887], ["Lu", 0.8638, 0.0648, 0.9318], ["O", 0.9525, 0.1842, 0.7487], ["O", 0.8331, 0.2215, 0.6622], ["O", 0.8637, 0.4713, 0.698], ["O", 0.9877, 0.5055, 0.9642], ["Lu", 0.7417, 0.0448, 0.7601], ["O", 0.0795, 0.7134, 0.7171], ["O", 0.2905, 0.9887, 0.9134], ["O", 0.1475, 0.1415, 0.9118], ["O", 0.285, 0.6577, 0.8893], ["Si", 0.2932, 0.5506, 0.766], ["O", 0.1668, 0.3601, 0.6563], ["Si", 0.6791, 0.6899, 0.858], ["O", 0.3216, 0.6491, 0.655], ["O", 0.5146, 0.6851, 0.9124], ["Si", 0.5083, 0.6769, 0.9483], ["Lu", 0.84, 0.4293, 0.7977], ["O", 0.6523, 0.8239, 0.9626], ["Si", 0.1108, 0.207, 0.7482], ["O", 0.039, 0.0332, 0.661], ["Lu", 0.0717, 0.911, 0.7411], ["Si", 0.6801, 0.9739, 0.8694], ["Si", 0.7709, 0.3116, 0.6826], ["Lu", 0.2497, 0.3724, 0.823], ["O", 0.7034, 0.8653, 0.728], ["O", 0.7928, 0.1202, 0.8513], ["O", 0.1703, 0.313, 0.9616], ["Si", 0.5251, 0.302, 0.8004], ["O", 0.5382, 0.5921, 0.7104], ["O", 0.1541, 0.1109, 0.7696], ["O", 0.6872, 0.661, 0.7656], ["O", 0.0883, 0.1071, 0.7149], ["O", 0.7382, 0.8599, 0.8634], ["Lu", 0.1661, 0.9645, 0.8123], ["Si", 0.2056, 0.1372, 0.6849], ["O", 0.8671, 0.7304, 0.7194], ["O", 0.6901, 0.2181, 0.7146], ["Si", 0.8493, 0.514, 0.9508], ["O", 0.5756, 0.3796, 0.7102], ["O", 0.0515, 0.6807, 0.8714], ["Si", 0.6038, 0.6986, 0.7394], ["O", 0.1842, 0.8284, 0.6559], ["O", 0.7249, 0.6756, 0.8235], ["O", 0.4209, 0.3654, 0.8033], ["O", 0.5181, 0.9051, 0.8539], ["Lu", 0.2975, 0.8483, 0.8713], ["O", 0.6856, 0.009, 0.9041], ["Si", 0.3229, 0.9969, 0.9504], ["O", 0.1913, 0.005, 0.8622], ["O", 0.5024, 0.5949, 0.8606], ["O", 0.3623, 0.6717, 0.9627], ["Si", 0.7738, 0.7746, 0.7933]]}, "structure_after_r2scan": {"lattice_angstrom": [[9.228, 5.328, 0.0], [-9.228, 5.328, 0.0], [0.0, 0.0, 44.134]], "sites_fractional": [["Si", 0.0035, 0.5033, 0.6185], ["Si", 0.1678, 0.8309, 0.6191], ["Si", 0.0083, 0.0058, 0.6224], ["Si", 0.1658, 0.3352, 0.6185], ["Si", 0.3346, 0.6658, 0.6184], ["Si", 0.3307, 0.1663, 0.6193], ["Si", 0.4997, 0.4965, 0.6216], ["Si", 0.6656, 0.8348, 0.6228], ["Si", 0.4923, 0.9992, 0.6222], ["Si", 0.6654, 0.3319, 0.6208], ["Si", 0.8329, 0.6717, 0.6225], ["Si", 0.8323, 0.1749, 0.6236], ["C", 0.1684, 0.6674, 0.6044], ["C", 0.3317, 0.0005, 0.6057], ["C", 0.1665, 0.1695, 0.6059], ["C", 0.3358, 0.4992, 0.6057], ["C", 0.5001, 0.8364, 0.6077], ["C", 0.5004, 0.3322, 0.6067], ["C", 0.6641, 0.6666, 0.6076], ["C", 0.837, 0.0055, 0.61], ["C", 0.6634, 0.1638, 0.6078], ["C", 0.8333, 0.5021, 0.6079], ["C", 0.0019, 0.8363, 0.6074], ["C", 0.9972, 0.3328, 0.6058], ["Si", 0.1669, 0.6668, 0.5628], ["Si", 0.3334, 1.0, 0.5635], ["Si", 0.166, 0.1667, 0.5634], ["Si", 0.3344, 0.4998, 0.5634], ["Si", 0.5002, 0.8342, 0.5643], ["Si", 0.5003, 0.3332, 0.5639], ["Si", 0.6658, 0.6664, 0.5646], ["Si", 0.8344, 0.0016, 0.5653], ["Si", 0.6659, 0.1653, 0.5645], ["Si", 0.8331, 0.5006, 0.5644], ["Si", 0.0001, 0.834, 0.5643], ["Si", 0.9986, 0.3322, 0.5635], ["C", 0.1667, 0.5, 0.5497], ["C", 0.3333, 0.8333, 0.5497], ["C", 0.1667, 1.0, 0.5497], ["C", 0.3333, 0.3333, 0.5497], ["C", 0.5, 0.6667, 0.5497], ["C", 0.5, 0.1667, 0.5497], ["C", 0.6667, 0.5, 0.5497], ["C", 0.8333, 0.8333, 0.5497], ["C", 0.6667, 1.0, 0.5497], ["C", 0.8333, 0.3333, 0.5497], ["C", 0.0, 0.6667, 0.5497], ["C", 0.0, 0.1667, 0.5497], ["Si", 0.1667, 0.5, 0.5068], ["Si", 0.3333, 0.8333, 0.5068], ["Si", 0.1667, 1.0, 0.5068], ["Si", 0.3333, 0.3333, 0.5068], ["Si", 0.5, 0.6667, 0.5068], ["Si", 0.5, 0.1667, 0.5068], ["Si", 0.6667, 0.5, 0.5068], ["Si", 0.8333, 0.8333, 0.5068], ["Si", 0.6667, 1.0, 0.5068], ["Si", 0.8333, 0.3333, 0.5068], ["Si", 0.0, 0.6667, 0.5068], ["Si", 0.0, 0.1667, 0.5068], ["C", 0.1667, 0.6667, 0.4925], ["C", 0.3333, 0.0, 0.4925], ["C", 0.1667, 0.1667, 0.4925], ["C", 0.3333, 0.5, 0.4925], ["C", 0.5, 0.8333, 0.4925], ["C", 0.5, 0.3333, 0.4925], ["C", 0.6667, 0.6667, 0.4925], ["C", 0.8333, 0.0, 0.4925], ["C", 0.6667, 0.1667, 0.4925], ["C", 0.8333, 0.5, 0.4925], ["C", 0.0, 0.8333, 0.4925], ["C", 0.0, 0.3333, 0.4925], ["Si", 0.1667, 0.6667, 0.4498], ["Si", 0.3333, 0.0, 0.4498], ["Si", 0.1667, 0.1667, 0.4498], ["Si", 0.3333, 0.5, 0.4498], ["Si", 0.5, 0.8333, 0.4498], ["Si", 0.5, 0.3333, 0.4498], ["Si", 0.6667, 0.6667, 0.4498], ["Si", 0.8333, 0.0, 0.4498], ["Si", 0.6667, 0.1667, 0.4498], ["Si", 0.8333, 0.5, 0.4498], ["Si", 0.0, 0.8333, 0.4498], ["Si", 0.0, 0.3333, 0.4498], ["C", 1.0, 0.5, 0.4356], ["C", 0.1667, 0.8333, 0.4356], ["C", 0.0, 0.0, 0.4356], ["C", 0.1667, 0.3333, 0.4356], ["C", 0.3333, 0.6667, 0.4356], ["C", 0.3333, 0.1667, 0.4356], ["C", 0.5, 0.5, 0.4356], ["C", 0.6667, 0.8333, 0.4356], ["C", 0.5, 1.0, 0.4356], ["C", 0.6667, 0.3333, 0.4356], ["C", 0.8333, 0.6667, 0.4356], ["C", 0.8333, 0.1667, 0.4356], ["Si", 1.0, 0.5, 0.3927], ["Si", 0.1667, 0.8333, 0.3927], ["Si", 0.0, 0.0, 0.3927], ["Si", 0.1667, 0.3333, 0.3927], ["Si", 0.3333, 0.6667, 0.3927], ["Si", 0.3333, 0.1667, 0.3927], ["Si", 0.5, 0.5, 0.3927], ["Si", 0.6667, 0.8333, 0.3927], ["Si", 0.5, 1.0, 0.3927], ["Si", 0.6667, 0.3333, 0.3927], ["Si", 0.8333, 0.6667, 0.3927], ["Si", 0.8333, 0.1667, 0.3927], ["C", 0.1667, 0.6667, 0.3784], ["C", 0.3333, 0.0, 0.3784], ["C", 0.1667, 0.1667, 0.3784], ["C", 0.3333, 0.5, 0.3784], ["C", 0.5, 0.8333, 0.3784], ["C", 0.5, 0.3333, 0.3784], ["C", 0.6667, 0.6667, 0.3784], ["C", 0.8333, 0.0, 0.3784], ["C", 0.6667, 0.1667, 0.3784], ["C", 0.8333, 0.5, 0.3784], ["C", 0.0, 0.8333, 0.3784], ["C", 0.0, 0.3333, 0.3784], ["H", 0.1667, 0.6667, 0.3542], ["H", 0.3333, 0.0, 0.3542], ["H", 0.1667, 0.1667, 0.3542], ["H", 0.3333, 0.5, 0.3542], ["H", 0.5, 0.8333, 0.3542], ["H", 0.5, 0.3333, 0.3542], ["H", 0.6667, 0.6667, 0.3542], ["H", 0.8333, 0.0, 0.3542], ["H", 0.6667, 0.1667, 0.3542], ["H", 0.8333, 0.5, 0.3542], ["H", 0.0, 0.8333, 0.3542], ["H", 0.0, 0.3333, 0.3542], ["Si", 0.0006, 0.4979, 0.0016], ["Si", 0.1658, 0.8324, 0.0014], ["Si", 0.9947, 0.9968, 0.9986], ["Si", 0.1664, 0.3269, 0.9987], ["Si", 0.3358, 0.6655, 0.9999], ["Si", 0.3311, 0.163, 0.0004], ["Si", 0.5015, 0.5031, 0.9999], ["Si", 0.6672, 0.8338, 0.0005], ["Si", 0.497, 0.9992, 0.0], ["Si", 0.6701, 0.3357, 0.9995], ["Si", 0.8348, 0.6656, 0.0011], ["Si", 0.8302, 0.1655, 0.0001], ["C", 0.1687, 0.6658, 0.0137], ["C", 0.3326, 0.9989, 0.0156], ["C", 0.1651, 0.1627, 0.0137], ["C", 0.3314, 0.4966, 0.0138], ["C", 0.5002, 0.834, 0.0141], ["C", 0.5001, 0.3337, 0.0123], ["C", 0.6686, 0.6675, 0.0145], ["C", 0.8311, 0.9992, 0.0145], ["C", 0.6636, 0.1666, 0.0137], ["C", 0.834, 0.499, 0.0158], ["C", 0.9995, 0.8327, 0.0141], ["C", 0.0016, 0.3313, 0.0136], ["Si", 0.1674, 0.6665, 0.057], ["Si", 0.3332, 0.9999, 0.0576], ["Si", 0.166, 0.1657, 0.0566], ["Si", 0.3325, 0.4989, 0.0567], ["Si", 0.5002, 0.8339, 0.0569], ["Si", 0.5, 0.3334, 0.0564], ["Si", 0.6673, 0.6671, 0.0571], ["Si", 0.8327, 0.9995, 0.0569], ["Si", 0.6657, 0.1666, 0.0568], ["Si", 0.8331, 0.4995, 0.0576], ["Si", 0.9998, 0.8336, 0.0569], ["Si", 0.0006, 0.3327, 0.0567], ["C", 0.1667, 0.5, 0.0712], ["C", 0.3333, 0.8333, 0.0712], ["C", 0.1667, 1.0, 0.0712], ["C", 0.3333, 0.3333, 0.0712], ["C", 0.5, 0.6667, 0.0712], ["C", 0.5, 0.1667, 0.0712], ["C", 0.6667, 0.5, 0.0712], ["C", 0.8333, 0.8333, 0.0712], ["C", 0.6667, 1.0, 0.0712], ["C", 0.8333, 0.3333, 0.0712], ["C", 0.0, 0.6667, 0.0712], ["C", 0.0, 0.1667, 0.0712], ["Si", 0.1667, 0.5, 0.1141], ["Si", 0.3333, 0.8333, 0.1141], ["Si", 0.1667, 1.0, 0.1141], ["Si", 0.3333, 0.3333, 0.1141], ["Si", 0.5, 0.6667, 0.1141], ["Si", 0.5, 0.1667, 0.1141], ["Si", 0.6667, 0.5, 0.1141], ["Si", 0.8333, 0.8333, 0.1141], ["Si", 0.6667, 1.0, 0.1141], ["Si", 0.8333, 0.3333, 0.1141], ["Si", 0.0, 0.6667, 0.1141], ["Si", 0.0, 0.1667, 0.1141], ["C", 0.1667, 0.6667, 0.1284], ["C", 0.3333, 0.0, 0.1284], ["C", 0.1667, 0.1667, 0.1284], ["C", 0.3333, 0.5, 0.1284], ["C", 0.5, 0.8333, 0.1284], ["C", 0.5, 0.3333, 0.1284], ["C", 0.6667, 0.6667, 0.1284], ["C", 0.8333, 0.0, 0.1284], ["C", 0.6667, 0.1667, 0.1284], ["C", 0.8333, 0.5, 0.1284], ["C", 0.0, 0.8333, 0.1284], ["C", 0.0, 0.3333, 0.1284], ["Si", 0.1667, 0.6667, 0.1712], ["Si", 0.3333, 0.0, 0.1712], ["Si", 0.1667, 0.1667, 0.1712], ["Si", 0.3333, 0.5, 0.1712], ["Si", 0.5, 0.8333, 0.1712], ["Si", 0.5, 0.3333, 0.1712], ["Si", 0.6667, 0.6667, 0.1712], ["Si", 0.8333, 0.0, 0.1712], ["Si", 0.6667, 0.1667, 0.1712], ["Si", 0.8333, 0.5, 0.1712], ["Si", 0.0, 0.8333, 0.1712], ["Si", 0.0, 0.3333, 0.1712], ["C", 1.0, 0.5, 0.1853], ["C", 0.1667, 0.8333, 0.1853], ["C", 0.0, 0.0, 0.1853], ["C", 0.1667, 0.3333, 0.1853], ["C", 0.3333, 0.6667, 0.1853], ["C", 0.3333, 0.1667, 0.1853], ["C", 0.5, 0.5, 0.1853], ["C", 0.6667, 0.8333, 0.1853], ["C", 0.5, 1.0, 0.1853], ["C", 0.6667, 0.3333, 0.1853], ["C", 0.8333, 0.6667, 0.1853], ["C", 0.8333, 0.1667, 0.1853], ["Si", 1.0, 0.5, 0.2282], ["Si", 0.1667, 0.8333, 0.2282], ["Si", 0.0, 0.0, 0.2282], ["Si", 0.1667, 0.3333, 0.2282], ["Si", 0.3333, 0.6667, 0.2282], ["Si", 0.3333, 0.1667, 0.2282], ["Si", 0.5, 0.5, 0.2282], ["Si", 0.6667, 0.8333, 0.2282], ["Si", 0.5, 1.0, 0.2282], ["Si", 0.6667, 0.3333, 0.2282], ["Si", 0.8333, 0.6667, 0.2282], ["Si", 0.8333, 0.1667, 0.2282], ["C", 0.1667, 0.6667, 0.2425], ["C", 0.3333, 0.0, 0.2425], ["C", 0.1667, 0.1667, 0.2425], ["C", 0.3333, 0.5, 0.2425], ["C", 0.5, 0.8333, 0.2425], ["C", 0.5, 0.3333, 0.2425], ["C", 0.6667, 0.6667, 0.2425], ["C", 0.8333, 0.0, 0.2425], ["C", 0.6667, 0.1667, 0.2425], ["C", 0.8333, 0.5, 0.2425], ["C", 0.0, 0.8333, 0.2425], ["C", 0.0, 0.3333, 0.2425], ["H", 0.1667, 0.6667, 0.2667], ["H", 0.3333, 0.0, 0.2667], ["H", 0.1667, 0.1667, 0.2667], ["H", 0.3333, 0.5, 0.2667], ["H", 0.5, 0.8333, 0.2667], ["H", 0.5, 0.3333, 0.2667], ["H", 0.6667, 0.6667, 0.2667], ["H", 0.8333, 0.0, 0.2667], ["H", 0.6667, 0.1667, 0.2667], ["H", 0.8333, 0.5, 0.2667], ["H", 0.0, 0.8333, 0.2667], ["H", 0.0, 0.3333, 0.2667], ["O", 0.4624, 0.9946, 0.6599], ["Si", 0.151, 0.9909, 0.8977], ["O", 0.6678, 0.8413, 0.6591], ["Si", 0.463, 0.4148, 0.6933], ["O", 0.4358, 0.0874, 0.7381], ["Si", 0.1728, 0.5004, 0.6677], ["O", 0.0227, 0.2782, 0.912], ["O", 0.1809, 0.5181, 0.7037], ["O", 0.8405, 0.6475, 0.9639], ["O", 0.2143, 0.3578, 0.7553], ["O", 0.2361, 0.9923, 0.6986], ["O", 0.2965, 0.2874, 0.699], ["Si", 0.3927, 0.9965, 0.7692], ["O", 0.3224, 0.4147, 0.9136], ["O", 0.3126, 0.1575, 0.6556], ["O", 0.9538, 0.3711, 0.8362], ["Si", 0.9247, 0.6712, 0.8924], ["Si", 0.3123, 0.9112, 0.6797], ["O", 0.7999, 0.1911, 0.7955], ["O", 0.2142, 0.6203, 0.755], ["O", 0.1827, 0.8482, 0.9641], ["O", 0.0237, 0.1701, 0.8215], ["O", 0.9735, 0.9903, 0.9627], ["O", 0.6129, 0.3069, 0.7665], ["O", 0.7644, 0.6245, 0.8803], ["O", 0.3376, 0.814, 0.7055], ["O", 0.8868, 0.5341, 0.9154], ["O", 0.4537, 0.6425, 0.7609], ["Lu", 0.4353, 0.7734, 0.8104], ["O", 0.2663, 0.8152, 0.8246], ["O", 0.4929, 0.4734, 0.6587], ["O", 0.6449, 0.3362, 0.8228], ["O", 0.2761, 0.5358, 0.803], ["O", 0.2237, 0.8794, 0.7684], ["Lu", 0.0532, 0.4542, 0.8806], ["O", 0.6627, 0.3194, 0.6579], ["O", 0.2296, 0.4266, 0.8648], ["O", 0.5101, 0.5328, 0.9632], ["O", 0.8178, 0.1623, 0.9641], ["O", 0.4039, 0.0999, 0.7984], ["Lu", 0.8236, 0.8431, 0.6864], ["Si", 0.21, 0.6657, 0.7205], ["O", 0.8353, 0.6926, 0.6584], ["O", 0.4996, 0.9339, 0.7752], ["O", 0.7064, 0.8614, 0.7949], ["O", 0.033, 0.5058, 0.655], ["Si", 0.901, 0.5798, 0.723], ["O", 0.8873, 0.5178, 0.7564], ["Si", 0.5759, 0.2431, 0.7316], ["Si", 0.8908, 0.1985, 0.8262], ["Si", 0.1699, 0.2858, 0.9252], ["O", 0.4696, 0.9957, 0.9624], ["O", 0.6986, 0.3633, 0.9622], ["Si", 0.3712, 0.5497, 0.8887], ["O", 0.3283, 0.1388, 0.9629], ["O", 0.0009, 0.839, 0.9051], ["O", 0.945, 0.8205, 0.7892], ["Lu", 0.8526, 0.0489, 0.9329], ["O", 0.9417, 0.1552, 0.7493], ["O", 0.8303, 0.211, 0.6615], ["O", 0.8577, 0.4552, 0.6978], ["O", 0.9869, 0.5017, 0.9646], ["Lu", 0.7303, 0.0156, 0.7611], ["O", 0.0764, 0.6948, 0.7178], ["O", 0.2899, 0.9779, 0.9135], ["O", 0.1459, 0.1275, 0.9116], ["O", 0.2752, 0.6387, 0.8901], ["Si", 0.2837, 0.5235, 0.7665], ["O", 0.1634, 0.3517, 0.6559], ["Si", 0.6731, 0.6715, 0.8586], ["O", 0.3181, 0.6416, 0.6552], ["O", 0.507, 0.6714, 0.9124], ["Si", 0.5052, 0.6714, 0.9484], ["Lu", 0.8315, 0.4062, 0.7976], ["O", 0.6506, 0.8195, 0.9623], ["Si", 0.1009, 0.1808, 0.7482], ["O", 0.0354, 0.0228, 0.661], ["Lu", 0.0673, 0.8891, 0.7411], ["Si", 0.6695, 0.9512, 0.8698], ["Si", 0.7656, 0.2971, 0.6818], ["Lu", 0.2379, 0.3416, 0.8241], ["O", 0.692, 0.836, 0.7293], ["O", 0.7779, 0.0987, 0.8518], ["O", 0.1689, 0.3076, 0.9617], ["Si", 0.516, 0.2805, 0.7993], ["O", 0.521, 0.5619, 0.7131], ["O", 0.1471, 0.0882, 0.77], ["O", 0.6851, 0.6343, 0.7664], ["O", 0.0774, 0.0801, 0.7152], ["O", 0.7333, 0.842, 0.8639], ["Lu", 0.1585, 0.9387, 0.8124], ["Si", 0.1962, 0.118, 0.6844], ["O", 0.8624, 0.7103, 0.7199], ["O", 0.6857, 0.2017, 0.7134], ["Si", 0.8475, 0.5074, 0.9513], ["O", 0.5548, 0.3473, 0.7091], ["O", 0.0431, 0.6625, 0.8708], ["Si", 0.5961, 0.67, 0.7413], ["O", 0.1827, 0.8199, 0.6558], ["O", 0.7211, 0.6532, 0.8247], ["O", 0.412, 0.3445, 0.8025], ["O", 0.5076, 0.8765, 0.8543], ["Lu", 0.2921, 0.8302, 0.8718], ["O", 0.674, 0.9895, 0.9044], ["Si", 0.3228, 0.9919, 0.9507], ["O", 0.1894, 0.9885, 0.862], ["O", 0.4961, 0.578, 0.8609], ["O", 0.361, 0.6686, 0.9628], ["Si", 0.77, 0.7496, 0.794]]}, "definitions": "The barrier for holes is the channel's valence edge less the insulator's, and that for electrons is the insulator's conduction edge less the channel's. By our own rule, the glass's valence edge passes over one filled level for every 20 anions, which in oxides usually puts it 0.2 to 0.7 eV under the highest, and with nitrogen can put it further. Its conduction edge passes over up to as many empty levels that are spread over fewer than ten atoms.", "run_times": ["r²SCAN and HSE06 on the channel's crystal (8 atoms): 8 s on 16 vCPUs (Intel Xeon).", "melt, quench and vibrations of the glass with PET-MAD, 6 runs (114 atoms): 1,814 to 2,369 s each on 4 vCPUs (AMD EPYC).", "r²SCAN relaxation of the glass in the DFT code, 6 runs (114 atoms): 344 to 899 s each on 16 vCPUs (Intel Xeon).", "levels of the glass in the DFT code, once with HSE06 and twice with dielectric-dependent PBE0, 6 runs (114 atoms): 477 to 920 s each on 16 vCPUs (Intel Xeon).", "melt and quench of the insulator on the channel with PET-MAD, 10 runs (277 atoms): 853 to 2,072 s each on 16 vCPUs (AMD EPYC, Intel Xeon).", "r²SCAN relaxation of the stack in the DFT code, 10 runs (373 atoms): 200 to 571 s each on 16 vCPUs (Intel Xeon)."]}